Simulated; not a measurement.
{"formula": "Ag2HgSiTe3Se", "space_group": "Cm", "property": "piezoelectric response", "method": {"name": "r²SCAN+rVV10, from the Berry phases and stresses of strained cells, the Born charges and the vibrations at Γ, at 0 K, with the response to a field in r²SCAN", "program": "dft", "known_error": "In our tests of r²SCAN on three crystals like wurtzite, d₃₃ was 2 to 20% from the measured one, and a soft crystal's coefficients, or those whose electrons' and atoms' parts largely cancel, can be much further off."}, "notes": ["The coefficients are the independent ones of one domain, in Voigt's notation, with x along a and y in the plane of a and b. e is for a held strain, and d for a free crystal.", "The values leave out spin–orbit coupling.", "The remaining notes are on the crystal's structure and ground state.", "r²SCAN+rVV10 puts Cu's and Ag's filled d levels too high, so such a compound's gap is typically 0.6 to 1.1 eV too narrow, and can close."], "caution": "Some of these results are doubtful; see the notes after them.", "structure": {"cell": {"a": 8.889, "b": 8.701, "c": 7.447, "beta": 125.55}, "sites": [["Ag", "4b", 0, 0.2259, 0], ["Hg", "2a", 0.4059, 0, 0.4877], ["Si", "2a", 0.9628, 0, 0.532], ["Te", "2a", 0.3158, 0, 0.7897], ["Te", "4b", 0.3719, 0.2748, 0.27], ["Se", "2a", 0.8376, 0, 0.7218]], "relaxed_in": "r²SCAN+rVV10", "starting_structure": "a calculated one from the Open Quantum Materials Database"}, "values": {"largest_longitudinal_e_C_per_m2": 0.76, "largest_longitudinal_d_pC_per_N": 51.8, "largest_shear_d_pC_per_N": 73.1, "size_of_hydrostatic_d_pC_per_N": 6.2, "largest_longitudinal_g_mV_m_per_N": 320, "largest_thickness_coupling_k2_percent": 9.8, "largest_shear_thickness_coupling_k2_percent": 18.7, "largest_clamped_film_e31f_C_per_m2": 0.81, "largest_harvesting_figure_GPa": 4.9, "e_C_per_m2": {"e11": -0.75, "e12": 0.29, "e13": -0.01, "e15": 0.15, "e24": -0.16, "e26": 0.03, "e31": -0.05, "e32": -0.11, "e33": 0.08, "e35": -0.08}, "d_pC_per_N": {"d11": -51.8, "d12": 14.4, "d13": 31.2, "d15": 5.2, "d24": -9.1, "d26": 2.8, "d31": -6.5, "d32": -2.8, "d33": 8.8, "d35": -3.8}, "elastic_constants_GPa": {"C11": 44.6, "C12": 30.0, "C13": 36.3, "C22": 61.7, "C23": 30.4, "C33": 45.7, "C44": 17.4, "C55": 19.6, "C66": 8.7, "C15": -0.5, "C25": 1.6, "C35": -0.1, "C46": -1.1}}, "ground_state": {"method": "r²SCAN+rVV10", "program": "dft", "energy_above_hull_meV_per_atom": 45, "magnetic_order": "none"}, "notes_on_the_results": {"notes": ["The longitudinal e is largest in size along (x, y, z) = (−0.99, 0.00, 0.13), at +0.76 C/m². Of that, −0.21 comes from the electrons with the atoms held, and +0.97 from the atoms' shifts, to which the vibration at 87 cm⁻¹ (33% Se, 24% Ag, 20% Te and 18% Hg, by kinetic energy) gives +0.55.", "A plate's most nearly longitudinal thickness vibration has a coupling k² of up to 9.8%, with the plate's normal along (x, y, z) = (−1.00, 0.00, 0.04). Along it, the static permittivity with the cell held is 13.5, and the stiffness against stretching is 45 GPa. A shear thickness vibration's k² is up to 18.7%, with the normal along (x, y, z) = (0.78, 0.00, 0.63). Its motion is along (x, y, z) = (−0.67, 0.00, 0.75), with an e of 0.35 C/m² in size and a stiffness at zero field of 5.0 GPa. The static permittivity along that normal is 12.0.", "In a film that its substrate holds in the plane, the transverse coefficient e₃₁,f, which is the charge on its faces for a stretch in the plane, is up to 0.81 C/m² in size, with the film's normal along (x, y, z) = (−0.96, 0.00, 0.26). With that normal, e₃₁,f is −0.81 C/m² for a stretch along (x, y, z) = (0.00, 1.00, 0.00), against −0.59 for one across that. Of the −0.81, +0.22 comes from the electrons with the atoms held, and −1.03 from the atoms' shifts. The harvesting figure e₃₁,f²/ε is up to 4.9 GPa, with the normal along (x, y, z) = (−0.97, 0.00, 0.24), where the film's relative permittivity is 15.1.", "In size, the largest longitudinal d is 51.8 pC/N, along a. The largest voltage coefficient g of a plate with electrodes on its faces, which is d over the free crystal's permittivity, both along its normal, is 320 mV m/N, along a. The largest shear coefficient of any cut is 73.1 pC/N in size, with the field along (x, y, z) = (0.80, 0.00, 0.60), and the shear in a plane that contains the field. The hydrostatic coefficient, which is the polarisation that an equal pressure on all sides gives, is 6.2 pC/N in size.", "The lowest vibration at Γ, at 17 cm⁻¹, is too near zero to tell whether the crystal would distort.", "The remaining notes are on the crystal's structure and ground state.", "The crystal's relaxation moved far from the starting structure."]}, "run_times": {"this_property": ["r²SCAN+rVV10 finite-difference Γ-point phonons with their ground state (8 atoms, 180 k-points): 13 s on one H100 GPU.", "r²SCAN DFPT permittivity and Born charges with their ground state (8 atoms, 180 k-points, further k-points of its own for the field's response): 7.1 min on 4 vCPUs (Intel Xeon 6975P-C).", "r²SCAN+rVV10 single point with Berry-phase polarisation, 4 runs (8 atoms, 384 k-points): 2.8 to 2.9 min each on 4 vCPUs (Intel Xeon 6975P-C), summing to 11 min.", "r²SCAN+rVV10 single point with Berry-phase polarisation, 5 runs (8 atoms, 384 k-points): 56 s to 1.9 min each on 16 vCPUs (AMD EPYC), summing to 7.4 min.", "Together these used 3.2 vCPU-hours and 13 s of an H100."]}}